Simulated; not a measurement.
{"formula": "Ba2RhPtGe", "space_group": "P4/nmm", "property": "Bader charges", "method": {"name": "r²SCAN, with Bader's analysis of the density", "program": "our DFT code", "known_error": "In our tests on over 100 crystals, our DFT code's and VASP's mean charges of an element differed by 0.01 e in the median, and by about 0.3 e at most, in perchlorates, where our DFT code's match a calculation with all the electrons."}, "notes": ["A Bader charge is not an oxidation state: in a salt it's usually smaller, and in an alloy it also counts how the atoms share the space.", "Our own script averages the atoms' charges, and gives any maximum of the density on a bond between two like atoms of a non-metal or metalloid to those atoms.", "Electrons between the atoms, as in an electride, count as an atom's unless the density has a maximum there.", "The values leave out spin–orbit coupling."], "values": {"mean_charges_e": {"Ba": 1.21, "Rh": -0.6, "Pt": -1.49, "Ge": -0.35}, "mean_basin_volumes_Å3": {"Ba": 29.3, "Rh": 20.3, "Pt": 39.2, "Ge": 26.2}}, "structure": {"origin_choice": 2, "cell": {"a": 4.353, "c": 15.237}, "sites": [["Ba", "2c", 0.25, 0.25, 0.1787], ["Ba", "2c", 0.25, 0.25, 0.5961], ["Rh", "2a", 0.75, 0.25, 0], ["Pt", "2c", 0.25, 0.25, 0.3825], ["Ge", "2c", 0.25, 0.25, 0.9201]], "relaxed_in": "r²SCAN", "starting_structure": "a calculated one from the Alexandria database"}, "ground_state": {"method": "r²SCAN", "program": "our DFT code", "energy_above_hull_meV_per_atom": 30, "magnetic_order": "none"}, "run_times": {"this_property": ["Our DFT code, r²SCAN single point with Bader charges (10 atoms, 324 k-points): 32 s on 4 vCPUs (AMD EPYC)."]}}